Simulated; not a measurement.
{"material": "amorphous SiO₂/largely crystalline HfO₂ with an oxide layer of 75% Ti and 25% Te", "family": "dipole layers between amorphous silica and largely crystalline hafnia", "design": {"dopant": "Ti", "codopant": "Te", "share": 25}, "added_cations_1e14_per_cm2": {"Te": 1.81, "Ti": 5.44}, "method": "Learned potentials made this structure. NEP89 quenched the two films, and PET-MAD relaxed them, and then, with every mass set to 25 u, melted the middle of the stack at 5000 K, held it at 3200 K for 4.5 ps, cooled it to 1400 K in 9 ps and then to 100 K, and relaxed it. r²SCAN at 500 eV (PAW, Γ point, dipole correction) then relaxed it for up to 12 steps, towards 0.12 eV/Å. Atoms tagged 0 stayed where the potentials put them, and those tagged 2 moved as one body. The undoped stacks' and crystalline oxides' values were calculated beforehand in the DFT code, with the same PAW files. A threshold shift is the vacuum step of a blank, which is the same stack with a layer of HfO₂, less this stack's.", "check_against_measurements": "This method missed its check: for six elements, differences between mean shifts were 0.32 V off, where 0.25 was allowed and predicting no change gives 0.44. That supports a large change's direction, and not its size. The other quantities are unchecked. No measured shift was compared for Te. Measured with Ti alone, in other stacks: about +0.25 V for 1 nm of its oxide (Maeng et al., Applied Physics Letters 96, 082905, 2010).", "limits": "There is no silicon channel, gate metal or fixed charge, and the layer was put at the interface by hand. The potentials have no explicit long-range electrostatics. PET-MAD's energies favour large dipoles more than r²SCAN's do, so it probably exaggerates differences between layers. The slab's free faces can set its gap. The melt's height is fixed by an assumed volume for each oxide, which the added thickness mostly repeats.", "note": "This is one small glass. Its step scatters from glass to glass by 0.6 to 1.2 V, depending on the layer, so only the mean of many is a prediction. A state's shares are as the DFT code divides it among the atoms, and another division would give other shares.", "zero_of_the_shifts": "The blank only adds HfO₂ to HfO₂, which should shift nothing, yet its vacuum step lies 0.26 ± 0.05 V from that of the stack with no layer, for an unknown cause. So the zero of these shifts is unsure by about that much, and those from the blank were mostly more negative than the measured ones.", "threshold_shift_of_all_cells_V": {"mean": -0.373, "standard_error": 0.063, "cells": 126, "mean_from_the_stack_with_no_layer": -0.104}, "r2SCAN": {"vacuum_step_hafnia_less_silica_eV": -1.223, "slab_gap_eV": 3.662, "highest_filled_state_shares": {"Si": 0.01, "O": 0.9, "Hf": 0.01, "Te": 0.06, "Ti": 0.02}, "lowest_empty_state_shares": {"Si": 0.0, "O": 0.19, "Hf": 0.03, "Te": 0.01, "Ti": 0.77}, "threshold_shift_V": -0.799, "largest_force_left_eV_per_angstrom": 0.08, "dopants": {"Te": {"effective_coordination_number": 2.95, "oxygen_bond_angstrom": 1.871, "share_of_its_oxygens_on_Si": 0.5, "share_of_its_oxygens_on_Hf": 0.17}, "Ti": {"effective_coordination_number": 4.45, "oxygen_bond_angstrom": 1.877, "share_of_its_oxygens_on_Si": 0.38, "share_of_its_oxygens_on_Hf": 0.54}}, "Si_O_Si_bridges": 43, "oxygens_on_one_Si": 11, "O_O_bonds": 0}, "structure_from_the_learned_potentials": {"cell_angstrom": [10.5, 10.5, 29.0], "elements": "Si O Si O Si O Si Si O O O Si O Si O O O Si O O O O Si O Si O O O O Si O O O O O O Si Si Si Si Si O O O O O Si O O O O O O O O O Si O O O Si Si O O O Si O Si O O Si Si O O Hf Hf O O Hf O Hf O O O O Hf Hf O Hf O Hf O O Hf O O O O O Hf O Hf O O O O Hf O O O O Hf O O Hf O O Hf Hf O O Hf O Hf Hf O Hf O O O Hf O O O Hf O O O O O O Hf Hf O Te O O Ti O Ti O O O O O O Ti O Ti Ti O Ti O O Te O O O", "tags": "010100001111110111111101100110010010111010000111100000100001010011010010121221122121122112221112211121211111221211112211122212121221221222121222111111111111111111111111", "positions_angstrom": [[3.743, 9.258, 7.157], [4.985, 4.172, 10.478], [0.996, 9.025, 6.316], [3.843, 1.682, 10.682], [5.669, 6.847, 7.323], [3.729, 0.395, 7.371], [1.188, 6.043, 5.996], [9.689, 3.949, 5.765], [8.908, 8.842, 12.08], [2.212, 0.932, 12.574], [8.585, 4.357, 12.28], [8.703, 1.415, 9.225], [1.492, 7.778, 10.326], [1.339, 4.205, 10.776], [6.398, 7.084, 8.748], [8.163, 6.774, 13.617], [4.121, 9.952, 18.281], [7.794, 5.778, 12.391], [0.116, 4.551, 9.809], [9.008, 0.301, 10.33], [6.208, 5.406, 12.612], [0.926, 2.999, 11.754], [3.985, 4.706, 6.118], [8.51, 1.639, 12.708], [1.336, 2.179, 13.094], [5.349, 4.508, 5.192], [6.988, 3.467, 7.026], [8.491, 2.719, 10.216], [0.06, 1.618, 13.929], [10.188, 5.199, 8.43], [9.614, 4.097, 7.392], [10.089, 7.525, 15.418], [8.946, 6.193, 8.715], [3.477, 3.138, 6.356], [1.57, 5.509, 11.709], [4.702, 2.614, 8.438], [5.401, 4.101, 12.046], [8.197, 9.515, 10.834], [4.013, 3.05, 9.829], [4.295, 1.884, 7.053], [8.064, 2.866, 11.796], [2.595, 9.152, 6.008], [4.532, 5.652, 7.368], [8.241, 4.316, 5.059], [0.747, 9.041, 7.926], [2.549, 3.761, 9.784], [1.71, 7.148, 11.824], [8.309, 8.584, 9.509], [0.685, 7.806, 12.865], [8.18, 1.117, 6.021], [0.695, 7.567, 5.649], [9.844, 1.242, 8.031], [0.072, 10.287, 5.827], [0.232, 5.026, 5.179], [1.988, 10.327, 10.106], [2.716, 5.594, 5.592], [6.854, 4.629, 5.874], [5.634, 1.477, 6.241], [7.288, 1.22, 8.432], [6.44, 2.861, 12.072], [9.772, 1.103, 6.379], [8.87, 1.088, 14.228], [5.046, 8.304, 6.82], [3.22, 8.6, 8.55], [7.749, 6.52, 10.966], [7.85, 7.059, 9.454], [6.85, 6.189, 6.384], [1.779, 8.952, 9.235], [0.929, 5.877, 7.607], [10.278, 2.436, 5.581], [2.998, 0.427, 11.254], [7.044, 1.832, 6.936], [6.086, 5.076, 16.899], [3.055, 3.039, 21.928], [0.322, 1.066, 18.554], [1.807, 6.53, 23.514], [5.91, 4.785, 23.938], [1.68, 5.008, 19.829], [5.458, 8.412, 18.332], [0.66, 4.781, 23.941], [1.807, 3.033, 23.514], [6.626, 10.136, 18.282], [8.305, 3.032, 21.928], [7.297, 0.565, 14.715], [9.395, 1.376, 20.116], [9.718, 8.281, 22.41], [7.057, 3.033, 23.515], [9.414, 9.951, 18.337], [2.716, 3.057, 19.837], [0.662, 8.281, 23.934], [4.469, 8.285, 22.41], [5.584, 10.034, 22.125], [4.176, 4.751, 20.307], [5.366, 1.254, 18.498], [6.378, 3.16, 15.083], [0.662, 1.283, 23.937], [8.304, 6.536, 21.928], [1.712, 1.154, 20.045], [8.141, 5.171, 15.681], [6.549, 6.485, 15.3], [3.103, 4.786, 23.886], [8.101, 6.501, 19.889], [0.333, 6.529, 22.125], [8.988, 3.459, 18.016], [4.228, 8.293, 20.272], [1.673, 8.096, 19.988], [8.003, 10.087, 19.762], [9.439, 8.277, 20.313], [0.335, 3.033, 22.124], [3.053, 10.032, 21.926], [3.985, 9.796, 11.848], [9.72, 4.781, 22.411], [4.174, 1.282, 20.214], [6.874, 1.34, 20.036], [2.822, 9.93, 19.804], [6.829, 4.912, 19.678], [8.354, 1.286, 23.886], [1.806, 10.031, 23.511], [0.157, 8.27, 18.649], [1.05, 3.011, 18.643], [4.06, 3.162, 18.323], [9.72, 1.284, 22.41], [5.911, 1.283, 23.94], [7.055, 6.534, 23.513], [7.967, 3.047, 19.737], [3.104, 8.283, 23.885], [3.027, 6.518, 19.834], [3.103, 1.285, 23.879], [0.773, 1.504, 16.621], [8.351, 4.784, 23.883], [4.469, 4.784, 22.411], [9.403, 4.734, 20.274], [8.354, 8.284, 23.886], [8.303, 10.035, 21.929], [0.101, 4.787, 18.516], [5.583, 3.034, 22.126], [3.054, 6.534, 21.928], [5.912, 8.286, 23.937], [1.407, 9.865, 18.274], [0.331, 10.032, 22.124], [6.933, 8.117, 19.711], [4.471, 1.283, 22.409], [7.057, 10.034, 23.515], [5.583, 6.535, 22.123], [5.641, 1.459, 14.724], [9.355, 6.563, 18.349], [1.846, 3.112, 14.323], [9.603, 8.347, 13.69], [3.239, 7.129, 12.459], [0.367, 2.768, 15.537], [5.814, 8.368, 13.634], [1.293, 6.684, 17.702], [6.624, 9.78, 11.211], [0.3, 4.527, 16.39], [1.964, 6.005, 14.717], [4.04, 4.055, 12.9], [0.732, 6.3, 15.949], [8.927, 2.361, 15.422], [7.626, 3.683, 16.423], [5.312, 4.625, 18.47], [5.08, 1.116, 16.446], [3.396, 5.651, 13.698], [6.317, 7.825, 16.638], [4.478, 6.455, 18.397], [5.337, 8.435, 11.878], [9.434, 10.014, 14.363], [4.673, 6.053, 14.784], [6.575, 2.931, 18.106]]}, "structure_after_r2SCAN": {"cell_angstrom": [10.5, 10.5, 29.0], "elements": "Si O Si O Si O Si Si O O O Si O Si O O O Si O O O O Si O Si O O O O Si O O O O O O Si Si Si Si Si O O O O O Si O O O O O O O O O Si O O O Si Si O O O Si O Si O O Si Si O O Hf Hf O O Hf O Hf O O O O Hf Hf O Hf O Hf O O Hf O O O O O Hf O Hf O O O O Hf O O O O Hf O O Hf O O Hf Hf O O Hf O Hf Hf O Hf O O O Hf O O O Hf O O O O O O Hf Hf O Te O O Ti O Ti O O O O O O Ti O Ti Ti O Ti O O Te O O O", "tags": "010100001111110111111101100110010010111010000111100000100001010011010010121221122121122112221112211121211111221211112211122212121221221222121222111111111111111111111111", "positions_angstrom": [[3.743, 9.258, 7.157], [5.024, 4.19, 10.476], [0.996, 9.025, 6.316], [3.86, 1.709, 10.691], [5.669, 6.847, 7.323], [3.729, 0.395, 7.371], [1.188, 6.043, 5.996], [9.689, 3.949, 5.765], [8.993, 8.786, 12.053], [2.253, 0.854, 12.554], [8.624, 4.306, 12.253], [8.71, 1.392, 9.217], [1.49, 7.783, 10.314], [1.363, 4.189, 10.74], [6.398, 7.084, 8.748], [8.253, 6.723, 13.584], [4.141, 9.762, 18.102], [7.845, 5.731, 12.374], [0.121, 4.514, 9.788], [9.055, 0.273, 10.304], [6.266, 5.351, 12.675], [1.006, 2.962, 11.712], [3.985, 4.706, 6.118], [8.495, 1.56, 12.634], [1.369, 2.103, 13.038], [5.349, 4.508, 5.192], [6.988, 3.467, 7.026], [8.513, 2.699, 10.19], [0.047, 1.564, 13.797], [10.188, 5.199, 8.43], [9.614, 4.097, 7.392], [10.185, 7.478, 15.432], [8.946, 6.193, 8.715], [3.477, 3.138, 6.356], [1.565, 5.5, 11.659], [4.702, 2.614, 8.438], [5.435, 4.076, 12.044], [8.259, 9.492, 10.842], [4.039, 3.071, 9.829], [4.295, 1.884, 7.053], [8.082, 2.824, 11.764], [2.595, 9.152, 6.008], [4.532, 5.652, 7.368], [8.241, 4.316, 5.059], [0.747, 9.041, 7.926], [2.588, 3.795, 9.748], [1.749, 7.125, 11.792], [8.315, 8.562, 9.514], [0.764, 7.778, 12.871], [8.18, 1.117, 6.021], [0.695, 7.567, 5.649], [9.844, 1.242, 8.031], [0.072, 10.287, 5.827], [0.232, 5.026, 5.179], [2.017, 10.338, 10.076], [2.716, 5.594, 5.592], [6.854, 4.629, 5.874], [5.634, 1.477, 6.241], [7.288, 1.22, 8.432], [6.459, 2.829, 12.026], [9.772, 1.103, 6.379], [8.881, 0.985, 14.14], [5.046, 8.304, 6.82], [3.22, 8.6, 8.55], [7.719, 6.476, 10.958], [7.846, 7.044, 9.456], [6.85, 6.189, 6.384], [1.782, 8.956, 9.23], [0.929, 5.877, 7.607], [10.278, 2.436, 5.581], [3.044, 0.415, 11.217], [7.044, 1.832, 6.936], [6.125, 4.911, 16.742], [3.067, 2.846, 21.739], [0.342, 0.881, 18.381], [1.818, 6.338, 23.325], [5.921, 4.592, 23.749], [1.703, 4.791, 19.707], [5.477, 8.227, 18.188], [0.672, 4.589, 23.752], [1.819, 2.84, 23.325], [6.643, 9.948, 18.117], [8.316, 2.839, 21.74], [7.315, 0.409, 14.584], [9.414, 1.194, 19.936], [9.73, 8.088, 22.221], [7.068, 2.84, 23.326], [9.433, 9.768, 18.161], [2.754, 2.863, 19.65], [0.674, 8.089, 23.746], [4.481, 8.092, 22.221], [5.595, 9.842, 21.936], [4.206, 4.572, 20.106], [5.392, 1.063, 18.315], [6.376, 2.979, 14.956], [0.673, 1.09, 23.748], [8.315, 6.343, 21.739], [1.725, 0.974, 19.869], [8.171, 4.988, 15.52], [6.611, 6.344, 15.203], [3.114, 4.594, 23.697], [8.139, 6.318, 19.702], [0.344, 6.337, 21.936], [9.033, 3.257, 17.86], [4.24, 8.095, 20.079], [1.682, 7.924, 19.816], [8.023, 9.896, 19.579], [9.461, 8.087, 20.117], [0.346, 2.84, 21.935], [3.065, 9.84, 21.738], [4.065, 9.793, 11.764], [9.731, 4.588, 22.222], [4.191, 1.098, 20.024], [6.889, 1.152, 19.859], [2.836, 9.746, 19.619], [6.864, 4.737, 19.49], [8.365, 1.094, 23.697], [1.817, 9.839, 23.322], [0.182, 8.095, 18.458], [1.126, 2.823, 18.417], [4.098, 2.981, 18.136], [9.731, 1.091, 22.222], [5.923, 1.09, 23.751], [7.067, 6.341, 23.324], [7.982, 2.854, 19.566], [3.115, 8.09, 23.696], [3.014, 6.334, 19.628], [3.115, 1.092, 23.69], [0.754, 1.28, 16.442], [8.362, 4.592, 23.694], [4.481, 4.592, 22.222], [9.422, 4.541, 20.1], [8.366, 8.091, 23.697], [8.315, 9.842, 21.74], [0.142, 4.58, 18.388], [5.594, 2.841, 21.937], [3.066, 6.341, 21.739], [5.924, 8.093, 23.748], [1.429, 9.685, 18.093], [0.342, 9.839, 21.936], [6.957, 7.922, 19.544], [4.483, 1.09, 22.22], [7.069, 9.841, 23.326], [5.594, 6.342, 21.934], [5.664, 1.285, 14.559], [9.418, 6.361, 18.172], [1.874, 2.97, 14.306], [9.674, 8.282, 13.686], [3.296, 7.102, 12.372], [0.381, 2.633, 15.456], [5.838, 8.308, 13.545], [1.403, 6.481, 17.606], [6.696, 9.781, 11.237], [0.301, 4.406, 16.264], [1.964, 5.863, 14.576], [4.072, 4.031, 12.886], [0.789, 6.163, 15.864], [8.929, 2.212, 15.333], [7.636, 3.51, 16.285], [5.329, 4.451, 18.311], [5.099, 0.919, 16.264], [3.471, 5.658, 13.641], [6.461, 7.657, 16.554], [4.491, 6.275, 18.21], [5.396, 8.425, 11.794], [9.506, 9.945, 14.343], [4.677, 6.066, 14.792], [6.602, 2.745, 17.934]]}, "run_times": ["melt and quench of 2 cells with the learned potential PET-MAD, 64 runs (168 atoms): 2,744 to 5,994 s each on 4 vCPUs (AMD EPYC, Intel Xeon).", "r²SCAN relaxation, 128 runs (168 atoms): 97 to 1,153 s each on 16 vCPUs (AMD EPYC, Intel Xeon).", "HSE06 single point, 4 runs (168 atoms): 422 to 689 s each on 16 vCPUs (AMD EPYC, Intel Xeon)."]}